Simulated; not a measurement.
{"formula": "LiScO2", "space_group": "I4_1/amd", "property": "relaxed structure and formation energy", "method": {"name": "r²SCAN", "program": "dft", "known_error": "On oxides and halides in our tests, it missed measured formation enthalpies by 0.07 eV per atom and volumes by 1% on average. Its competing phases and elements may have used any of our builds. Put on one zero, their energies agreed within 0.13 meV per atom in nine of ten, but about one magnetic run in fifty ended in another state."}, "notes": ["A learned potential took the relaxation's first steps, and DFT finished it. No distortion of lower symmetry was looked for, except any that an order of spins or orbitals brings, so the crystal may be unstable against one.", "The hull is built from a list of measured and predicted phases of these elements, in the same method. Most of those were relaxed by a learned potential and then loosely by DFT, which in a few left the potential's cell as it was.", "In our tests the cohesive energies of 22 transition metals missed by 0.4 eV per atom on average, and a compound carries its elements' errors in proportion.", "The formation energy is relative to bcc Li, hcp Sc (ferromagnetic in r²SCAN, unlike the real metal; the moments lower that metal by about 40 meV per Sc atom) and O₂ molecules.", "The relaxed crystal is itself among the listed phases, one from the Materials Project.", "The gap in r²SCAN is typically 20 to 30% too narrow, by our tests."], "caution": "Some of these results are doubtful; see the notes after them.", "structure": {"origin_choice": 2, "cell": {"a": 4.18, "c": 9.277}, "sites": [["Li", "4a", 0, 0.75, 0.125], ["Sc", "4b", 0, 0.25, 0.375], ["O", "8e", 0, 0.25, 0.1461]], "relaxed_in": "r²SCAN", "before_relaxation": {"source": "a calculated one from the Materials Project", "space_group": "I4_1/amd", "origin_choice": 2, "cell": {"a": 4.19, "c": 9.253}, "sites": [["Li", "4a", 0, 0.75, 0.125], ["Sc", "4b", 0, 0.25, 0.375], ["O", "8e", 0, 0.25, 0.145]]}}, "values": {"formation_energy_eV_per_atom": -3.247, "energy_above_hull_meV_per_atom": 0, "cohesive_energy_eV_per_atom": 6.07, "band_gap_eV": 4.52, "gap_is_direct": false, "least_direct_gap_eV": 4.54, "density_g_per_cm3": 3.44, "volume_Å3_per_atom": 10.13, "magnetic_order": "none", "dimensions_of_bonding": 3, "is_polar": false, "nearest_neighbours_Å": {"Li–O": 2.1, "Sc–O": 2.1}, "neighbours": {"Li": "6 O (4 at 2.10 and 2 at 2.52 Å) [LiO₆ octahedron, uneven bonds, angles 85 to 95°]", "Sc": "6 O (4 at 2.10 and 2 at 2.12 Å) [ScO₆ octahedron, angles 85 to 95°]", "O": "3 Li (2 at 2.10 and 1 at 2.52 Å) and 3 Sc (2 at 2.10 and 1 at 2.12 Å)"}, "shortest_distances_of_other_pairs_Å": {"Li–Sc": 2.96, "Li–Li": 3.12, "Sc–Sc": 3.12}, "lowest_mixture_of_other_formulas": [{"formula": "Li4Sc2O5", "space_group": "Cmmm", "share_of_atoms": 0.688, "formation_energy_eV_per_atom": -2.872, "structure_is_from": "OQMD"}, {"formula": "Sc2O3", "space_group": "Ia-3", "share_of_atoms": 0.312, "formation_energy_eV_per_atom": -3.857, "structure_is_from": "the Materials Project"}], "energy_above_that_mixture_meV_per_atom": -67}, "notes_on_the_results": {"notes": ["Through its 6 O, Li shares edges with 4 Li and 8 Sc, and corners with 4 Li (Li–O–Li 169°) and 2 Sc. Through its 6 O, Sc shares edges with 8 Li and 4 Sc, and corners with 2 Li and 4 Sc (Sc–O–Sc 169°).", "Learned potentials relaxed some other structures of this formula and put them higher, and DFT didn't calculate them, so one may still be lower. The nearest is in space group R-3m, and is estimated to lie about 45 meV per atom higher.", "No moments survive from a start with parallel spins.", "The band gap is indirect, from the zone-boundary point k = (0.5, 0.5, 0) to Γ. The least direct gap lies at Γ. Here k is in the reciprocal axes of the conventional cell."]}, "run_times": {"relaxation_and_ground_state": ["r²SCAN single point, 2 runs (8 atoms): 6 s (128 k-points, spin-polarised) and 7 s (512 k-points) on 4 vCPUs (AMD EPYC).", "r²SCAN relaxation (8 atoms, 128 k-points, 5 steps): 6 s on 4 vCPUs (AMD EPYC).", "r²SCAN single point with band energies, 2 runs (8 atoms, 128 k-points): 5 s (bands at 7 k-points) and 6 s (bands at 70 k-points) on 4 vCPUs (AMD EPYC).", "Together these used 2.0 vCPU-minutes."]}}